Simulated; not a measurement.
{"material": "amorphous SiO₂/largely crystalline HfO₂ with an oxide layer of 75% Al and 25% Ho", "family": "dipole layers between amorphous silica and largely crystalline hafnia", "design": {"dopant": "Al", "codopant": "Ho", "share": 25}, "added_cations_1e14_per_cm2": {"Al": 5.44, "Ho": 1.81}, "method": "Learned potentials made this structure. NEP89 quenched the two films, and PET-MAD relaxed them, and then, with every mass set to 25 u, melted the middle of the stack at 5000 K, held it at 3200 K for 4.5 ps, cooled it to 1400 K in 9 ps and then to 100 K, and relaxed it. r²SCAN in our DFT code at 500 eV (PAW, Γ point, dipole correction) then relaxed it for up to 12 steps, towards 0.12 eV/Å. Atoms tagged 0 stayed where the potentials put them, and those tagged 2 moved as one body. The undoped stacks' and crystalline oxides' values were calculated beforehand in our DFT code, with the same PAW files. A threshold shift is the vacuum step of a blank, which is the same stack with a layer of HfO₂, less this stack's. The learned potential is poor for open 4f shells, so it melted Y in place of Ho, and only the DFT relaxation tells the two apart. There Ho is trivalent, with its 4f electrons held in the core, so their levels are left out of the gap.", "check_against_measurements": "This method missed its check: for six elements, differences between mean shifts were 0.32 V off, where 0.25 was allowed and predicting no change gives 0.44. That supports a large change's direction, and not its size. The other quantities are unchecked. Measured with Al alone, in other stacks: +40 mV for each 10¹⁴/cm² (Suarez-Segovia et al., IEEE Electron Device Letters), and +0.12 V for 0.56 nm of its oxide (Zheng et al., IEEE Transactions on Electron Devices, 2022). No measured shift was compared for Ho.", "limits": "There is no silicon channel, gate metal or fixed charge, and the layer was put at the interface by hand. The potentials have no explicit long-range electrostatics. PET-MAD's energies favour large dipoles more than r²SCAN's do, so it probably exaggerates differences between layers. The slab's free faces can set its gap. The melt's height is fixed by an assumed volume for each oxide, which the added thickness mostly repeats.", "note": "This is one small glass. Its step scatters from glass to glass by 0.6 to 1.2 V, depending on the layer, so only the mean of many is a prediction. A state's shares are as our DFT code divides it among the atoms, and another division would give other shares.", "caution": "Some of these results are doubtful; see the notes after them.", "zero_of_the_shifts": "The blank only adds HfO₂ to HfO₂, which should shift nothing, yet its vacuum step lies 0.26 ± 0.05 V from that of the stack with no layer, for an unknown cause. So the zero of these shifts is unsure by about that much, and those from the blank were mostly more negative than the measured ones.", "threshold_shift_of_all_cells_V": {"mean": 0.084, "standard_error": 0.072, "cells": 127, "mean_from_the_stack_with_no_layer": 0.348}, "r2SCAN": {"vacuum_step_hafnia_less_silica_eV": -1.845, "slab_gap_eV": 3.301, "highest_filled_state_shares": {"Si": 0.05, "O": 0.94, "Hf": 0.0, "Al": 0.0, "Ho": 0.02}, "lowest_empty_state_shares": {"Si": 0.0, "O": 0.38, "Hf": 0.62, "Al": 0.0, "Ho": 0.0}, "threshold_shift_V": 0.684, "largest_force_left_eV_per_angstrom": 0.101, "dopants": {"Al": {"effective_coordination_number": 3.98, "oxygen_bond_angstrom": 1.76, "share_of_its_oxygens_on_Si": 0.43, "share_of_its_oxygens_on_Hf": 0.67}, "Ho": {"effective_coordination_number": 5.32, "oxygen_bond_angstrom": 2.227, "share_of_its_oxygens_on_Si": 0.58, "share_of_its_oxygens_on_Hf": 0.33}}, "Si_O_Si_bridges": 40, "oxygens_on_one_Si": 16, "O_O_bonds": 0}, "structure_from_the_learned_potentials": {"cell_angstrom": [10.5, 10.5, 29.0], "elements": "Si Si O O Si O Si O Si Si O O O O O O Si O O Si O O Si O O O O O Si O O O O Si O O Si Si O O Si O Si Si O O Si Si O O O O O O Si O O O O O O O Si O O Si O Si Si O O Si O O O O O O Hf O Hf O O O Hf O O O O O O O Hf O O Hf O O O Hf O Hf Hf Hf Hf O Hf O Hf Hf O Hf O O O O O Hf O O Hf Hf O O Hf Hf O O O O O O O O O Hf Hf O O O Hf O Hf Hf Al O O Ho O O Al Al O O O O Ho O O O Al O Al Al", "tags": "01010000111000011101111001001111111001100001110001010110001110011110111022211112211121111122122211112122122121122121211221212111121112221121111211111111111111111111", "positions_angstrom": [[4.026, 0.804, 6.298], [7.593, 5.496, 11.954], [7.85, 9.579, 5.452], [7.57, 6.269, 10.464], [6.425, 9.243, 6.21], [7.815, 1.216, 8.666], [9.622, 6.257, 6.127], [5.628, 2.714, 8.946], [3.535, 8.805, 12.316], [2.766, 2.582, 10.885], [1.465, 6.21, 12.513], [0.784, 2.546, 5.607], [5.471, 4.987, 5.658], [0.204, 5.222, 5.427], [9.85, 6.064, 7.746], [5.77, 7.819, 9.668], [6.926, 2.084, 9.669], [1.667, 9.983, 9.705], [6.724, 6.075, 7.719], [6.366, 6.415, 9.286], [10.222, 4.22, 9.635], [3.509, 3.873, 10.315], [9.282, 3.7, 10.804], [9.876, 7.841, 5.78], [8.093, 5.905, 5.618], [6.064, 7.702, 15.642], [2.8, 4.302, 5.546], [1.184, 4.244, 7.62], [1.62, 5.876, 14.088], [6.423, 1.071, 10.85], [1.433, 6.127, 9.667], [2.105, 1.933, 9.551], [2.098, 2.646, 15.309], [4.675, 4.012, 9.226], [5.487, 5.206, 9.851], [3.598, 0.368, 7.832], [8.024, 10.09, 8.576], [1.674, 6.941, 11.075], [3.9, 8.368, 13.787], [4.524, 2.376, 6.142], [1.084, 0.961, 5.91], [5.212, 10.276, 5.826], [9.383, 9.387, 6.022], [9.709, 1.222, 12.656], [9.82, 2.412, 11.592], [3.866, 1.527, 11.401], [1.238, 4.073, 6.008], [2.177, 0.593, 8.62], [4.113, 4.438, 7.799], [2.714, 8.311, 17.144], [6.049, 7.687, 5.811], [3.158, 7.624, 11.226], [2.629, 0.649, 5.43], [8.254, 9.507, 10.03], [6.971, 1.092, 16.898], [6.734, 9.429, 7.812], [9.28, 9.691, 7.627], [1.032, 0.646, 7.498], [7.826, 3.306, 10.205], [1.927, 3.0, 12.169], [0.549, 8.117, 11.066], [10.432, 10.447, 5.329], [4.257, 4.004, 6.242], [8.329, 1.176, 13.462], [6.565, 4.389, 12.543], [1.026, 9.656, 11.172], [10.276, 10.45, 11.842], [0.467, 5.274, 8.64], [5.178, 0.782, 11.838], [3.114, 5.516, 14.493], [4.881, 9.656, 11.729], [6.55, 6.152, 6.125], [5.691, 9.797, 22.859], [8.156, 8.378, 21.516], [3.141, 9.921, 22.972], [7.158, 2.614, 16.271], [0.386, 4.354, 17.184], [0.318, 1.026, 20.876], [1.97, 3.11, 17.694], [0.164, 9.948, 23.015], [9.992, 1.374, 22.662], [7.255, 9.165, 13.57], [0.37, 8.225, 20.921], [0.97, 3.277, 19.438], [9.759, 4.712, 22.53], [0.276, 9.408, 15.544], [8.404, 6.366, 19.828], [8.352, 4.948, 17.373], [6.048, 4.558, 18.247], [0.279, 5.139, 20.826], [3.252, 6.578, 22.9], [8.18, 4.526, 21.346], [4.285, 1.036, 18.989], [0.756, 3.037, 22.809], [8.625, 6.404, 22.99], [6.912, 9.982, 21.289], [3.521, 3.034, 19.346], [0.61, 4.566, 14.219], [5.473, 5.221, 20.806], [9.669, 5.264, 15.71], [5.72, 1.322, 21.054], [0.789, 8.068, 16.906], [4.396, 8.26, 22.411], [2.085, 3.033, 21.283], [3.776, 8.333, 18.984], [2.908, 8.287, 20.996], [1.797, 9.984, 21.366], [5.924, 5.154, 15.504], [4.447, 1.074, 22.663], [9.649, 0.868, 18.707], [10.461, 9.426, 18.304], [9.818, 8.053, 22.567], [0.565, 6.464, 22.871], [5.435, 8.524, 20.618], [2.986, 4.825, 21.056], [6.22, 1.582, 18.267], [5.973, 1.764, 23.671], [4.244, 5.052, 19.045], [8.322, 10.154, 19.681], [8.843, 2.984, 23.371], [7.122, 6.352, 21.473], [9.859, 4.768, 18.951], [8.231, 0.894, 21.941], [8.471, 0.58, 17.147], [4.515, 4.961, 22.565], [6.767, 6.464, 17.138], [8.485, 6.867, 15.55], [3.526, 1.693, 17.252], [2.743, 6.508, 19.321], [3.672, 3.038, 22.734], [6.23, 0.246, 15.718], [5.033, 6.866, 18.181], [3.38, 4.568, 17.168], [5.744, 6.79, 22.847], [2.926, 1.169, 21.142], [1.879, 6.488, 21.302], [6.669, 3.653, 14.404], [2.744, 10.116, 19.421], [6.204, 4.317, 23.351], [8.529, 4.15, 14.63], [1.09, 0.622, 15.525], [4.83, 9.809, 18.018], [9.022, 8.202, 19.202], [7.033, 2.831, 22.432], [6.977, 0.266, 14.067], [0.297, 1.576, 13.872], [7.453, 6.801, 12.894], [6.979, 8.498, 11.3], [5.648, 1.155, 13.332], [0.713, 1.411, 17.335], [7.339, 3.455, 17.881], [7.351, 7.644, 14.447], [8.77, 2.883, 18.862], [9.083, 4.863, 11.909], [4.668, 3.103, 14.93], [7.639, 8.05, 17.909], [4.407, 9.036, 15.805], [3.024, 0.238, 15.124], [10.314, 6.768, 18.138], [0.825, 6.728, 15.26], [4.18, 4.718, 15.585], [2.237, 9.812, 12.263], [3.692, 1.817, 15.497], [1.315, 3.056, 13.758]]}, "structure_after_r2SCAN": {"cell_angstrom": [10.5, 10.5, 29.0], "elements": "Si Si O O Si O Si O Si Si O O O O O O Si O O Si O O Si O O O O O Si O O O O Si O O Si Si O O Si O Si Si O O Si Si O O O O O O Si O O O O O O O Si O O Si O Si Si O O Si O O O O O O Hf O Hf O O O Hf O O O O O O O Hf O O Hf O O O Hf O Hf Hf Hf Hf O Hf O Hf Hf O Hf O O O O O Hf O O Hf Hf O O Hf Hf O O O O O O O O O Hf Hf O O O Hf O Hf Hf Al O O Ho O O Al Al O O O O Ho O O O Al O Al Al", "tags": "01010000111000011101111001001111111001100001110001010110001110011110111022211112211121111122122211112122122121122121211221212111121112221121111211111111111111111111", "positions_angstrom": [[4.026, 0.804, 6.298], [7.61, 5.426, 11.854], [7.85, 9.579, 5.452], [7.61, 6.242, 10.387], [6.425, 9.243, 6.21], [7.815, 1.216, 8.666], [9.622, 6.257, 6.127], [5.628, 2.714, 8.946], [3.614, 8.742, 12.202], [2.811, 2.538, 10.838], [1.59, 6.11, 12.391], [0.784, 2.546, 5.607], [5.471, 4.987, 5.658], [0.204, 5.222, 5.427], [9.85, 6.064, 7.746], [5.769, 7.803, 9.652], [6.946, 2.111, 9.65], [1.688, 9.974, 9.701], [6.724, 6.075, 7.719], [6.363, 6.403, 9.264], [10.296, 4.204, 9.648], [3.534, 3.86, 10.324], [9.324, 3.68, 10.774], [9.876, 7.841, 5.78], [8.093, 5.905, 5.618], [6.198, 7.546, 15.524], [2.8, 4.302, 5.546], [1.184, 4.244, 7.62], [1.787, 5.741, 13.945], [6.481, 1.128, 10.866], [1.475, 6.142, 9.581], [2.114, 1.943, 9.512], [2.276, 2.475, 15.177], [4.682, 4.014, 9.221], [5.496, 5.201, 9.859], [3.598, 0.368, 7.832], [8.024, 10.09, 8.576], [1.731, 6.911, 10.992], [4.036, 8.237, 13.632], [4.524, 2.376, 6.142], [1.084, 0.961, 5.91], [5.212, 10.276, 5.826], [9.383, 9.387, 6.022], [9.737, 1.188, 12.606], [9.835, 2.37, 11.54], [3.908, 1.466, 11.326], [1.238, 4.073, 6.008], [2.177, 0.593, 8.62], [4.113, 4.438, 7.799], [2.967, 8.118, 16.955], [6.049, 7.687, 5.811], [3.202, 7.612, 11.088], [2.629, 0.649, 5.43], [8.251, 9.51, 10.033], [7.176, 0.899, 16.753], [6.734, 9.429, 7.812], [9.28, 9.691, 7.627], [1.032, 0.646, 7.498], [7.876, 3.333, 10.132], [1.949, 2.882, 12.113], [0.591, 8.07, 11.064], [10.432, 10.447, 5.329], [4.257, 4.004, 6.242], [8.327, 1.18, 13.382], [6.648, 4.255, 12.43], [1.064, 9.609, 11.158], [10.314, 10.4, 11.831], [0.467, 5.274, 8.64], [5.215, 0.722, 11.769], [3.28, 5.365, 14.33], [4.943, 9.602, 11.604], [6.55, 6.152, 6.125], [5.938, 9.581, 22.65], [8.404, 8.161, 21.308], [3.388, 9.704, 22.763], [7.349, 2.412, 16.104], [0.59, 4.15, 16.996], [0.551, 0.816, 20.667], [2.167, 2.911, 17.491], [0.411, 9.732, 22.806], [10.24, 1.158, 22.453], [7.418, 9.068, 13.473], [0.62, 8.007, 20.718], [1.174, 3.053, 19.243], [10.007, 4.495, 22.32], [0.494, 9.222, 15.39], [8.668, 6.151, 19.639], [8.541, 4.761, 17.206], [6.246, 4.339, 18.068], [0.517, 4.933, 20.62], [3.5, 6.362, 22.691], [8.428, 4.31, 21.136], [4.506, 0.842, 18.794], [1.004, 2.821, 22.6], [8.873, 6.187, 22.781], [7.16, 9.766, 21.08], [3.718, 2.822, 19.162], [0.761, 4.45, 14.101], [5.722, 4.982, 20.608], [9.841, 5.145, 15.573], [5.968, 1.105, 20.844], [1.033, 7.896, 16.748], [4.643, 8.044, 22.202], [2.333, 2.817, 21.074], [4.01, 8.129, 18.792], [3.156, 8.071, 20.787], [2.045, 9.767, 21.157], [6.114, 4.987, 15.357], [4.695, 0.858, 22.454], [9.88, 0.668, 18.513], [10.69, 9.23, 18.133], [10.065, 7.836, 22.358], [0.813, 6.247, 22.662], [5.69, 8.293, 20.426], [3.233, 4.609, 20.847], [6.45, 1.401, 18.127], [6.221, 1.548, 23.462], [4.452, 4.836, 18.853], [8.548, 9.951, 19.48], [9.09, 2.767, 23.162], [7.369, 6.136, 21.264], [10.076, 4.556, 18.76], [8.479, 0.677, 21.732], [8.682, 0.386, 16.958], [4.762, 4.745, 22.356], [6.946, 6.264, 16.964], [8.632, 6.719, 15.366], [3.771, 1.503, 17.053], [2.933, 6.302, 19.113], [3.919, 2.822, 22.525], [6.365, 0.072, 15.612], [5.241, 6.643, 18.034], [3.584, 4.382, 16.986], [5.992, 6.574, 22.638], [3.173, 0.953, 20.933], [2.126, 6.271, 21.093], [6.863, 3.471, 14.254], [2.944, 9.903, 19.218], [6.451, 4.1, 23.142], [8.702, 4.012, 14.504], [1.27, 0.437, 15.328], [5.06, 9.613, 17.86], [9.241, 7.998, 18.993], [7.28, 2.614, 22.222], [7.057, 0.146, 13.962], [0.322, 1.494, 13.832], [7.399, 6.707, 12.798], [7.012, 8.412, 11.249], [5.659, 0.979, 13.298], [0.936, 1.194, 17.156], [7.549, 3.258, 17.702], [7.476, 7.533, 14.332], [8.986, 2.684, 18.665], [9.127, 4.859, 11.858], [4.838, 2.969, 14.759], [7.832, 7.848, 17.746], [4.575, 8.909, 15.633], [3.203, 0.081, 14.934], [10.5, 6.562, 17.881], [1.01, 6.596, 15.112], [4.37, 4.57, 15.4], [2.302, 9.742, 12.231], [3.894, 1.65, 15.294], [1.403, 2.917, 13.702]]}, "notes_on_the_results": {"known_limit": "Where our DFT code holds a lanthanide's 4f shell in the core, it uses pslibrary's PAW files with an added f projector. That projector was set by agreement with VASP, so a repeat in VASP isn't wholly independent. "}, "run_times": ["melt and quench of 2 cells with the learned potential PET-MAD, 64 runs (164 atoms): 3,241 to 6,886 s each on 4 vCPUs (AMD EPYC, Intel Xeon).", "r²SCAN relaxation in our DFT code, 128 runs (164 atoms): 120 to 968 s each on 16 vCPUs (AMD EPYC, Intel Xeon).", "HSE06 single point in our DFT code, 4 runs (164 atoms): 566 to 756 s each on 16 vCPUs (AMD EPYC, Intel Xeon)."]}